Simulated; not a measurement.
{"formula": "KBaUO4", "space_group": "I4mm", "property": "Bader charges", "method": {"name": "r²SCAN+U (U = 1 eV on uranium), with Bader's analysis of the density", "program": "our DFT code", "known_error": "In our tests on over 100 crystals, our DFT code's and VASP's mean charges of an element differed by 0.01 e in the median, and by about 0.3 e at most, in perchlorates, where our DFT code's match a calculation with all the electrons."}, "notes": ["A Bader charge is not an oxidation state: in a salt it's usually smaller, and in an alloy it also counts how the atoms share the space.", "Our own script averages the atoms' charges, and gives any maximum of the density on a bond between two like atoms of a non-metal or metalloid to those atoms.", "The values leave out spin–orbit coupling.", "The remaining notes are on the crystal's structure and ground state.", "The ground state's moments on uranium are the spins alone, without the orbital moments that spin–orbit coupling brings. The real moments on uranium, and their order, may be quite different, or they may vanish.", "In our tests on UO₂, CeO₂ and CeF₃, the gap in r²SCAN+U was about 1 to 3 eV too narrow (against the measured gaps in Chen and Kaltsoyannis, J. Phys. Chem. C 126, 11426, 2022; Lukens et al., Chemical Science, 2023; and Itoh et al., Journal of Luminescence, 2009).", "With spin–orbit coupling a gap in r²SCAN+U is usually too narrow, so it needn't be nearer the real one than the gap without.", "r²SCAN+U can choose the wrong magnetic order, or give one to a crystal that really has none."], "values": {"mean_charges_e": {"K": 0.84, "Ba": 1.59, "U": 2.76, "O": -1.3}, "mean_basin_volumes_Å3": {"K": 20.0, "Ba": 26.3, "U": 15.1, "O": 16.7}}, "structure": {"cell": {"a": 4.391, "c": 13.302}, "sites": [["K", "2a", 0, 0, 0], ["Ba", "2a", 0, 0, 0.2983], ["U", "2a", 0, 0, 0.645], ["O", "2a", 0, 0, 0.4913], ["O", "2a", 0, 0, 0.801], ["O", "4b", 0, 0.5, 0.1559]], "relaxed_in": "r²SCAN+U (U = 1 eV on uranium)", "starting_structure": "a calculated one from the Alexandria database"}, "ground_state": {"method": "r²SCAN+U", "program": "our DFT code", "energy_above_hull_meV_per_atom": 0, "magnetic_order": "antiferromagnetic"}, "run_times": {"this_property": ["Our DFT code, r²SCAN+U single point with Bader charges (14 atoms, 144 k-points, spin-polarised): 37 s on 16 vCPUs (Intel Xeon)."]}}